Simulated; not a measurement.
{"formula": "ZrCoNiIn", "space_group": "F-43m", "property": "magnetic ground state among collinear orders", "method": {"name": "r²SCAN", "program": "dft", "known_error": "On metals of V to Ni other than oxides and halides in our tests, it told rightly whether a magnet has a net moment or is an antiferromagnet in 82 of 96, made strong magnets' net moments 14% too large on average, and gave moments to 13 of 22 that have no magnetic order. Its competing phases and elements may have used any of our builds. Put on one zero, their energies agreed within 0.13 meV per atom in nine of ten, but about one magnetic run in fifty ended in another state."}, "notes": ["The moments are spins alone, and a site's is that within a sphere whose radius is about 0.4 of its atom's shortest bond.", "The polarisation is averaged over about 0.1 eV.", "Moments that are too large can reverse the polarisation's sign, as they do in iron.", "In our tests r²SCAN made most magnetic metals' net moments too large, a few by over half. A weak moment can be several times too large, and even a large one may not be real."], "caution": "Some of these results are doubtful; see the notes after them.", "values": {"magnetic_order": "ferromagnetic", "kind_of_order_is_decided_in_this_method": true, "net_moment_μB_per_formula_unit": 1.99, "magnetisation_T": 0.37, "site_moments_μB": {"Zr": -0.05, "Co": 1.58, "Ni": 0.56}, "spin_polarisation_at_fermi_level_percent": 68, "list_of_orders": [{"order": "parallel spins", "energy_meV_per_magnetic_atom": 0}, {"order": "spins opposed in 2/3 of the Co–Co pairs at 4.45 Å (0.1 μB on Ni)", "energy_meV_per_magnetic_atom": 18.7}, {"order": "spins opposed in half of the Co–Ni pairs at 3.15 Å and half of the Co–Co pairs at 4.45 Å (0.2 μB on Ni)", "energy_meV_per_magnetic_atom": 34}]}, "structure": {"cell": {"a": 6.3}, "sites": [["Zr", "4a", 0, 0, 0], ["Co", "4c", 0.25, 0.25, 0.25], ["Ni", "4d", 0.75, 0.75, 0.75], ["In", "4b", 0.5, 0.5, 0.5]], "relaxed_in": "r²SCAN", "starting_structure": "a calculated one from the Alexandria database"}, "ground_state": {"method": "r²SCAN", "program": "dft", "energy_above_hull_meV_per_atom": 0}, "notes_on_the_results": {"notes": ["By their coarse meshes of k-points, the list's energies can be several meV off.", "This is the lowest state found from seven collinear starts. The list's distances and energies, per Co or Ni atom, are from rougher runs with fewer k-points, on the structure relaxed from parallel spins. With the two compared states relaxed and with the full k-points, the best other state lies 17.7 meV per Co or Ni atom higher. The list leaves out the state without moments, which lies at +251.", "The minority spin has a gap of 0.27 eV, with the Fermi level within 0.05 eV of its upper edge."]}}